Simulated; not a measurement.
{"formula": "IrVTe4", "space_group": "Cm", "property": "magnetic ground state among collinear orders", "method": {"name": "r²SCAN+rVV10", "program": "dft", "known_error": "On metals of V to Ni other than oxides and halides in our tests, it told rightly whether a magnet has a net moment or is an antiferromagnet in 82 of 96, made strong magnets' net moments 14% too large on average, and gave moments to 13 of 22 that have no magnetic order. Its competing phases and elements may have used one too. Put on one zero, their energies agreed within 0.13 meV per atom in nine of ten, but about one magnetic run in fifty ended in another state."}, "notes": ["The moments are spins alone, and a site's is that within a sphere whose radius is about 0.4 of its atom's shortest bond.", "A label such as Te1 counts that element's sites, in the structure's order.", "The values with spin–orbit coupling rest on a further run, with no atom moved and the spins started along c. All the others leave it out.", "r²SCAN+rVV10 can give a metal moments that are too large, or that the real one lacks, and can choose the wrong order."], "caution": "Some of these results are doubtful; see the notes after them.", "values": {"magnetic_order": "antiferromagnetic", "kind_of_order_is_decided_in_this_method": true, "net_moment_μB_per_formula_unit": 0.0, "site_moments_μB": {"Ir": [0.08, -0.08], "V": [1.42, -1.42], "Te1": [0.06, -0.06], "Te2": [0.04, -0.04], "Te3": [0.06, -0.06], "Te4": [0.09, -0.09]}, "with_spin_orbit": {"sizes_of_spin_moments_μB": {"V": 1.42}}, "without_it_on_the_same_k_points": {"sizes_of_spin_moments_μB": {"V": 1.41}}, "list_of_orders": [{"order": "the ground state's order (spins opposed in none of the V–V pairs at 3.85 Å, none at 6.26 Å and all at 7.06 Å)", "energy_meV_per_magnetic_atom": -5.0}, {"order": "parallel spins", "energy_meV_per_magnetic_atom": 0}, {"order": "spins opposed in none of the V–V pairs at 3.85 Å, all at 6.26 Å and none at 7.06 Å", "energy_meV_per_magnetic_atom": 7.6}, {"order": "spins opposed in all of the V–V pairs at 3.85 Å, all at 6.26 Å and half at 7.06 Å (1.1 μB on V)", "energy_meV_per_magnetic_atom": 18.8}]}, "structure": {"cell": {"a": 13.589, "b": 3.854, "c": 6.26, "beta": 112.44}, "sites": [["Ir", "2a", 0, 0, 0], ["V", "2a", 0.4869, 0, 0.5936], ["Te", "2a", 0.0985, 0, 0.4654], ["Te", "2a", 0.3926, 0, 0.111], ["Te", "2a", 0.6373, 0, 0.9942], ["Te", "2a", 0.8488, 0, 0.5805]], "relaxed_in": "r²SCAN+rVV10", "starting_structure": "a calculated one from the Alexandria database"}, "ground_state": {"method": "r²SCAN+rVV10", "program": "dft", "energy_above_hull_meV_per_atom": 64}, "notes_on_the_results": {"notes": ["By their coarse meshes of k-points, the list's energies can be several meV off.", "Another structure of this formula, one built by analogy with a form of TaIrTe₄, in space group Pmn2_1, lies 16 meV per atom below the crystal.", "Spins are parallel out to 6.26 Å, and opposed in all of the V–V pairs at 7.06 Å and in none at 7.35 Å. The spins form alternating (100) layers, 6.3 Å apart.", "This is the lowest state found from 18 collinear starts. The list's distances and energies, per V, are from rougher runs with fewer k-points, on one structure close to the final one. With the two compared states relaxed and with the full k-points, this state lies 4.6 meV per V below parallel spins. The list leaves out further states, from +20 up."]}}